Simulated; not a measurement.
{"formula": "Th3Ir2Ge4", "space_group": "C2/m", "property": "Bader charges", "method": {"name": "r²SCAN, with Bader's analysis of the density", "program": "our DFT code", "known_error": "In our tests on over 100 crystals, our DFT code's and VASP's mean charges of an element differed by 0.01 e in the median, and by about 0.3 e at most, in perchlorates, where our DFT code's match a calculation with all the electrons."}, "notes": ["Sites are numbered by element in the order of the structure's list, and are given only where an element's atoms differ by 0.05 e or more.", "A Bader charge is not an oxidation state: in a salt it's usually smaller, and in an alloy it also counts how the atoms share the space.", "Our own script averages the atoms' charges, and gives any maximum of the density on a bond between two like atoms of a non-metal or metalloid to those atoms.", "Electrons between the atoms, as in an electride, count as an atom's unless the density has a maximum there.", "The values leave out spin–orbit coupling."], "values": {"mean_charges_e": {"Th": 1.86, "Ir": -1.57, "Ge": -0.61}, "charges_of_unlike_sites_e": {"Th1": 1.83, "Th2": 1.88, "Ge1": -0.54, "Ge2": -0.69}, "mean_basin_volumes_Å3": {"Th": 22.2, "Ir": 24.8, "Ge": 20.1}}, "structure": {"cell": {"a": 11.129, "b": 4.331, "c": 8.364, "beta": 102.69}, "sites": [["Th", "2a", 0, 0, 0], ["Th", "4i", 0.3291, 0, 0.3455], ["Ir", "4i", 0.3846, 0, 0.7089], ["Ge", "4i", 0.0404, 0, 0.3713], ["Ge", "4i", 0.2847, 0, 0.9425]], "relaxed_in": "r²SCAN", "starting_structure": "a calculated one from the Alexandria database"}, "ground_state": {"method": "r²SCAN", "program": "our DFT code", "energy_above_hull_meV_per_atom": 0, "magnetic_order": "none"}, "run_times": {"this_property": ["Our DFT code, r²SCAN single point with Bader charges (9 atoms, 480 k-points): 16 s on 16 vCPUs (Intel Xeon)."]}}